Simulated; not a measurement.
{"formula": "InAlF6", "space_group": "R-3", "property": "Bader charges", "method": {"name": "r²SCAN, with Bader's analysis of the density", "program": "our DFT code", "known_error": "In our tests on over 100 crystals, our DFT code's and VASP's mean charges of an element differed by 0.01 e in the median, and by about 0.3 e at most, in perchlorates, where our DFT code's match a calculation with all the electrons."}, "notes": ["A Bader charge is not an oxidation state: in a salt it's usually smaller, and in an alloy it also counts how the atoms share the space.", "Our own script averages the atoms' charges, and gives any maximum of the density on a bond between two like atoms of a non-metal or metalloid to those atoms.", "The remaining notes are on the crystal's structure and ground state.", "The gap of a halide in r²SCAN is typically 25 to 35% too narrow, by our tests."], "structure": {"cell": {"a": 5.067, "c": 13.488}, "sites": [["In", "3a", 0, 0, 0], ["Al", "3b", 0, 0, 0.5], ["F", "18f", 0.027, 0.3944, 0.2441]], "relaxed_in": "r²SCAN", "starting_structure": "a calculated one from the Alexandria database"}, "values": {"mean_charges_e": {"In": 2.27, "Al": 2.65, "F": -0.82}, "mean_basin_volumes_Å3": {"In": 11.0, "Al": 3.0, "F": 14.3}}, "ground_state": {"method": "r²SCAN", "program": "our DFT code", "energy_above_hull_meV_per_atom": 0, "magnetic_order": "none"}, "run_times": {"this_property": ["Our DFT code, r²SCAN single point with Bader charges (8 atoms, 432 k-points): 8 s on 4 vCPUs (AMD EPYC)."]}}